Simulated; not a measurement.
{"formula": "Rh6IrPd", "space_group": "P4/mmm", "property": "Bader charges", "method": {"name": "r²SCAN, with Bader's analysis of the density", "program": "our DFT code", "known_error": "In our tests on over 100 crystals, our DFT code's and VASP's mean charges of an element differed by 0.01 e in the median, and by about 0.3 e at most, in perchlorates, where our DFT code's match a calculation with all the electrons."}, "notes": ["Sites are numbered by element in the order of the structure's list, and are given only where an element's atoms differ by 0.05 e or more.", "A Bader charge is not an oxidation state: in a salt it's usually smaller, and in an alloy it also counts how the atoms share the space.", "Our own script averages the atoms' charges, and gives any maximum of the density on a bond between two like atoms of a non-metal or metalloid to those atoms.", "Electrons between the atoms, as in an electride, count as an atom's unless the density has a maximum there.", "The values leave out spin–orbit coupling."], "structure": {"cell": {"a": 3.816, "c": 7.644}, "sites": [["Rh", "1a", 0, 0, 0], ["Rh", "1b", 0, 0, 0.5], ["Rh", "4i", 0, 0.5, 0.2449], ["Ir", "1c", 0.5, 0.5, 0], ["Pd", "1d", 0.5, 0.5, 0.5]], "relaxed_in": "r²SCAN", "starting_structure": "a calculated one from the Alexandria database"}, "values": {"mean_charges_e": {"Rh": 0.04, "Ir": -0.11, "Pd": -0.1}, "charges_of_unlike_sites_e": {"Rh1": 0.08, "Rh2": 0.0, "Rh3": 0.03}, "mean_basin_volumes_Å3": {"Rh": 13.7, "Ir": 15.0, "Pd": 14.1}}, "ground_state": {"method": "r²SCAN", "program": "our DFT code", "energy_above_hull_meV_per_atom": 31, "magnetic_order": "none"}, "run_times": {"this_property": ["Our DFT code, r²SCAN single point with Bader charges (8 atoms, 810 k-points): 19 s on 4 vCPUs (AMD EPYC)."]}}